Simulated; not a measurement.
{"formula": "V4GeC2S", "space_group": "P-6m2", "property": "Bader charges", "method": {"name": "r²SCAN, with Bader's analysis of the density", "program": "our DFT code", "known_error": "In our tests on over 100 crystals, our DFT code's and VASP's mean charges of an element differed by 0.01 e in the median, and by about 0.3 e at most, in perchlorates, where our DFT code's match a calculation with all the electrons."}, "notes": ["Sites are numbered by element in the order of the structure's list, and are given only where an element's atoms differ by 0.05 e or more.", "A Bader charge is not an oxidation state: in a salt it's usually smaller, and in an alloy it also counts how the atoms share the space.", "Our own script averages the atoms' charges, and gives any maximum of the density on a bond between two like atoms of a non-metal or metalloid to those atoms.", "Electrons between the atoms, as in an electride, count as an atom's unless the density has a maximum there."], "values": {"mean_charges_e": {"V": 1.37, "Ge": -0.77, "C": -1.77, "S": -1.15}, "charges_of_unlike_sites_e": {"V1": 1.44, "V2": 1.29}, "mean_basin_volumes_Å3": {"V": 8.6, "Ge": 18.9, "C": 11.0, "S": 16.5}}, "structure": {"cell": {"a": 3.061, "c": 11.308}, "sites": [["V", "2g", 0, 0, 0.3551], ["V", "2h", "1/3", "2/3", 0.1719], ["Ge", "1a", 0, 0, 0], ["C", "2i", "2/3", "1/3", 0.2604], ["S", "1d", "1/3", "2/3", 0.5]], "relaxed_in": "r²SCAN", "starting_structure": "a calculated one from the Open Quantum Materials Database"}, "ground_state": {"method": "r²SCAN", "program": "our DFT code", "energy_above_hull_meV_per_atom": 70, "magnetic_order": "none"}, "run_times": {"this_property": ["Our DFT code, r²SCAN single point with Bader charges (8 atoms, 1,280 k-points): 21 s on 4 vCPUs (AMD EPYC)."]}}